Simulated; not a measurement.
{"material": "amorphous HfSiO₄", "defect": "Cd in place of Si", "method": "These results are calculated by density functional theory, in the hybrid HSE06 unless a key names another functional. The film is modelled by 6 periodic cells, with no surface, which were chosen from 8 for a low energy, a wide gap and few dangling bonds. First the learned potential PET-MAD-S 1.6 quenched them from the melt at about 70 K/ps, with springs to keep hot anions from pairing. r²SCAN then aged each by keeping whichever of over 100 local disturbances lowered it, and r²SCAN+rVV10 relaxed it to zero stress. Plain r²SCAN then relaxed its atoms once more. Each site is a random Si atom of a cell. The film only relaxes about the defect, and isn't melted or annealed with it, so an impurity that was there during growth may be bonded otherwise. Our plane-wave PAW DFT code relaxed each charge at fixed volume and spin, first in r²SCAN (500 eV) from distorted starts and from the neighbouring charges' structures, and then in HSE06 (450 eV) from the best of those, at Γ. Spin–orbit coupling and zero-point motion are left out. Charged cells have Kumagai and Oba's correction, and vertical levels that of Gake et al., both in our own code, with the film's dielectric constants from perturbation theory in r²SCAN, at Γ in one to three of its cells.", "known_error": "In our tests, mostly on vacancies, H and main-group guests in oxides and nitrides, a site's thermodynamic level in HSE06 moved by 0.05 eV in VASP at the same structures (root mean square), by 0.2 in a cell four times as large, and by 0.2 with 60% more starts, which moved a mean of six sites by 0.1. Most hardly moved, and a few by 1 eV or more. Those starts moved HSE06's vertical levels by 0.4 eV, and formation energies in both HSE06 and r²SCAN by 0.2, apart from two sites in Si₃N₄. Where we compared them, HSE06's gaps of such cells lay from about 1.5 eV under measured ones (SiO₂ and AlN) to about 1 over (Nb₂O₅), so whether a level near an edge is in a real film's gap isn't settled.", "check_against_measurements": "In HSE06, eleven vertical levels in amorphous oxides were 0.9 eV from measured absorption, photoemission and detrapping energies (root mean square), which misses our bar of 0.6, though an absorption also has the attraction that these leave out. The error in a change was 1.2 eV, against 2.1 for predicting none. HSE06's thermodynamic levels in two silicate glasses failed against redox potentials in melts: under 80% of pairs were in order, and changes were worse than predicting none. A melt compensates each charge and these cells don't, and the errors follow the defect's charge, by about 1 eV for each unit.", "definitions": "A level is the Fermi level at which two relaxed charges are equal in energy, whatever barrier lies between them. A vertical level keeps the atoms of its first charge, and has no attraction between electron and hole. Each method's edges are its own highest filled and lowest empty levels of the same cell with nothing added. They can be tail states, and they and the film's own traps can lie on the miscoordinated atoms that a fast quench leaves. U is the level at which a charge gains an electron less that at which it loses one. It is given only at sites where every carrier is on or beside the defect, and the spin on the Cd changes in both steps with no bond between anions made or broken, so its mean needn't be the difference of the mean levels. A carrier counts as spread if under about half of it lies in a sphere of 15 atoms' volume. So small a cell can't hold a shallow, hydrogen-like state. A state with no unpaired electron is spin-restricted. Each method has its own state of each charge, which is the lowest that it found, except that one with a spread carrier has to be 0.7 eV lower to count, and one with a carrier trapped elsewhere 0.5 eV. Charges that weren't tried can be lower, as the film itself can trap further carriers. A bond is any contact within 0.45 Å of the covalent radii's sum that no third atom bridges at over 80°. Formation energies have the Fermi level at the method's own valence edge, and exchange atoms with hcp Cd and Si. They leave out what the glass itself gained, where undoing the defect shows a gain. If the Cd held all the change, its formal valence would be the charge plus 4. An atom's spin or share is that in its Voronoi cell.", "charges_tried": ["0", "−1", "−2"], "site": "1 of 6", "place_angstrom": [11.75, 9.94, 8.05], "bonds_of_the_Si_that_was_there_in_r2scan": "O at 1.66, O at 1.66, O at 1.71, O at 1.72, O at 1.93 Å", "the_host_cells_atoms_by_number_of_bonds_in_r2scan": {"Hf": {"5": 2, "6": 12, "7": 2, "8": 2}, "O": {"2": 36, "3": 31, "4": 5}, "Si": {"4": 17, "5": 1}}, "structure_before_relaxing_made_from_the_r2scan_host": {"lattice_angstrom": [[11.572, 0.355, 0.356], [0.357, 11.033, -0.283], [0.352, -0.285, 11.253]], "positions_angstrom": {"Hf1": [3.25, 3.2, 6.67], "Hf2": [8.77, 5.44, 6.01], "Hf3": [0.59, 6.2, 6.61], "Hf4": [2.67, 8.62, 6.15], "Hf5": [2.84, 6.57, 9.41], "Hf6": [0.67, 9.71, -0.12], "Hf7": [3.5, 2.41, 3.36], "Hf8": [0.32, 1.63, 1.77], "Hf9": [6.57, 3.13, 6.55], "Hf10": [3.47, 0.75, 0.31], "Hf11": [0.49, 3.52, 4.79], "Hf12": [5.27, 6.72, 6.67], "Hf13": [10.59, 7.65, 10.1], "Hf14": [1.68, 0.74, 9.2], "Hf15": [11.48, 4.37, 10.07], "Hf16": [1.31, 0.48, 5.88], "Hf17": [6.05, 4.79, 9.26], "Hf18": [9.54, 1.51, 6.75], "O19": [0.95, 11.45, 3.17], "O20": [2.25, 2.2, 5.0], "O21": [1.36, 9.3, 1.7], "O22": [9.23, 7.22, 6.86], "O23": [10.44, 0.63, 1.52], "O24": [2.72, 4.37, 1.02], "O25": [3.57, 7.61, -0.39], "O26": [12.03, 2.6, 9.55], "O27": [6.79, 7.86, 6.3], "O28": [2.51, 6.87, 7.48], "O29": [1.27, 7.74, 10.05], "O30": [8.77, 8.81, 4.76], "O31": [7.35, 1.3, 6.93], "O32": [4.82, 6.25, 8.56], "O33": [0.79, 5.78, 1.98], "O34": [4.19, 7.6, 5.08], "O35": [7.98, 6.93, 1.69], "O36": [8.7, 7.55, 10.51], "O37": [-0.24, 2.93, 3.08], "O38": [8.14, 6.01, 4.29], "O39": [10.87, 5.4, 5.78], "O40": [4.35, 8.7, 7.47], "O41": [11.38, 2.32, 6.17], "O42": [5.96, 10.83, 7.88], "O43": [2.33, 1.64, 7.45], "O44": [4.88, 3.63, 7.69], "O45": [1.59, -0.82, 7.57], "O46": [10.54, 9.04, 8.75], "O47": [7.94, 2.31, 10.97], "O48": [0.63, 8.27, 6.69], "O49": [7.37, 4.51, 2.29], "O50": [1.61, 0.21, 11.35], "O51": [9.88, 5.38, 2.55], "O52": [4.13, 5.16, 5.46], "O53": [1.75, 9.58, 4.54], "O54": [8.53, -0.8, 2.84], "O55": [9.13, 0.39, 5.13], "O56": [3.86, 10.68, 9.33], "O57": [8.26, 9.83, 7.06], "O58": [7.31, 3.33, 8.68], "O59": [2.26, 4.65, 9.83], "O60": [8.8, 3.46, 6.42], "O61": [4.78, 4.02, 10.45], "O62": [3.35, 6.24, 2.9], "O63": [3.01, 2.12, 10.37], "O64": [1.59, 4.37, 6.51], "O65": [11.44, 6.11, 8.83], "O66": [4.05, 9.95, 0.64], "O67": [9.31, 1.62, 8.73], "O68": [11.15, 5.99, 11.46], "O69": [11.04, 9.53, 3.81], "O70": [12.18, 10.65, 9.55], "O71": [4.76, 1.98, 5.74], "O72": [7.08, 1.96, 2.25], "O73": [11.33, 11.1, 6.94], "O74": [7.05, 5.64, 10.69], "O75": [2.15, 4.15, 3.54], "O76": [9.59, 4.01, 9.84], "O77": [5.38, 1.24, 0.36], "O78": [3.33, -0.32, 5.83], "O79": [6.33, 10.63, 5.29], "O80": [10.3, 9.41, 0.4], "O81": [6.86, 3.3, 4.59], "O82": [6.02, 8.14, 0.68], "O83": [4.99, 3.48, 2.77], "O84": [5.7, 8.91, 9.7], "O85": [4.37, 0.65, 3.6], "O86": [2.46, 1.77, 1.84], "O87": [7.9, 0.17, 0.53], "O88": [1.85, 6.72, 5.0], "O89": [11.48, 3.96, 0.87], "O90": [6.81, 5.27, 6.91], "Si91": [6.59, 3.31, 3.01], "Si92": [7.07, 10.86, 6.71], "Si93": [3.26, 3.67, 10.72], "Si94": [2.26, 5.2, 2.3], "Si95": [9.12, -0.37, 1.41], "Si96": [0.91, 9.81, 3.16], "Si97": [11.12, 5.43, 1.56], "Si98": [4.96, 9.76, 8.54], "Si99": [8.31, 8.41, 6.26], "Si100": [9.52, 10.05, 4.04], "Si101": [4.74, 8.7, -0.11], "Si102": [7.26, 7.19, 0.26], "Si103": [6.94, 1.49, 0.7], "Si104": [8.58, 2.77, 9.56], "Si105": [3.35, 6.29, 4.53], "Si106": [4.61, 0.39, 5.17], "Si107": [8.31, 5.74, 2.7], "Cd108": [11.75, 9.94, 8.05]}}, "gap_in_hse06_ev": 5.88, "gap_in_r2scan_ev": 4.72, "levels": [{"charges": "0/−1", "above_valence_edge_in_hse06_ev": 2.24, "below_conduction_edge_in_hse06_ev": 3.64, "above_valence_edge_in_r2scan_ev": 1.24, "notes_on_hse06": ["Here the spin changes on the atoms beside the Cd, and hardly on the Cd itself."]}, {"charges": "−1/−2", "above_valence_edge_in_hse06_ev": 2.1, "below_conduction_edge_in_hse06_ev": 3.78, "above_valence_edge_in_r2scan_ev": 1.38, "notes_on_hse06": ["Here the spin changes on the atoms beside the Cd, and hardly on the Cd itself."]}, {"charges": "0/−2", "above_valence_edge_in_hse06_ev": 2.17, "below_conduction_edge_in_hse06_ev": 3.71, "above_valence_edge_in_r2scan_ev": 1.31}], "vertical_levels": [{"from_charge": "−1", "to_charge": "−2", "above_valence_edge_in_hse06_ev": 4.0, "below_conduction_edge_in_hse06_ev": 1.88}, {"from_charge": "−2", "to_charge": "−1", "above_valence_edge_in_hse06_ev": 0.71, "below_conduction_edge_in_hse06_ev": 5.17}], "states_in_hse06": [{"charge": "0", "unpaired_electrons": 0, "carriers": "on or beside the defect", "lowest_of_the_charges_tried_at_fermi_levels": "below 2.17 eV", "formation_energy_in_r2scan_ev": 7.77, "bonds_of_the_added_Cd": "O at 2.11, O at 2.16, O at 2.22, O at 2.28 Å", "new_bonds_between_anions": ["O46–O48 at 1.45 Å"], "other_minima": [{"uncorrected_energy_over_this_in_hse06_ev": 0.98, "unpaired_electrons": 2}], "unpaired_electrons_tried_in_either_method": [0, 2], "starts": {"HSE06": 3, "r²SCAN": 19}, "largest_force_ev_per_angstrom": 0.04, "relaxed_positions_of_atoms_that_moved_over_0.15_angstrom": {"Hf2": [8.73, 5.51, 5.88], "Hf3": [0.5, 6.13, 6.76], "Hf4": [2.48, 8.7, 6.4], "Hf6": [0.78, 9.61, 0.06], "Hf7": [3.58, 2.42, 3.49], "Hf8": [0.43, 1.53, 1.89], "Hf9": [6.55, 3.18, 6.4], "Hf10": [3.55, 0.69, 0.47], "Hf13": [10.88, 7.39, 10.22], "Hf14": [1.7, 0.55, 9.33], "Hf15": [11.54, 4.11, 10.15], "Hf18": [9.52, 1.61, 6.45], "O19": [0.98, 11.43, 3.34], "O21": [1.43, 9.25, 1.93], "O23": [10.55, 0.49, 1.65], "O24": [2.8, 4.5, 1.02], "O25": [3.75, 7.52, -0.42], "O26": [11.96, 2.35, 9.64], "O27": [6.71, 8.0, 6.25], "O28": [2.25, 7.03, 7.69], "O29": [1.36, 7.55, 10.33], "O30": [8.66, 8.92, 4.72], "O32": [4.73, 6.18, 8.44], "O33": [0.74, 5.65, 2.09], "O34": [3.99, 7.77, 5.18], "O35": [8.16, 6.86, 1.48], "O36": [8.94, 7.52, 10.36], "O38": [8.11, 6.09, 4.14], "O41": [11.34, 2.53, 6.17], "O46": [11.12, 8.4, 8.38], "O47": [7.87, 2.21, 10.78], "O48": [0.14, 8.17, 6.71], "O49": [7.27, 4.57, 2.16], "O50": [1.77, 0.09, 11.54], "O51": [9.82, 5.17, 2.54], "O52": [4.13, 5.35, 5.43], "O53": [1.6, 9.52, 4.76], "O54": [8.47, -0.89, 2.72], "O55": [8.99, 0.52, 4.88], "O58": [7.38, 3.4, 8.54], "O60": [8.71, 3.54, 6.24], "O62": [3.21, 6.4, 2.97], "O63": [3.08, 2.06, 10.54], "O65": [11.5, 5.82, 8.97], "O67": [9.25, 1.56, 8.55], "O68": [11.17, 5.82, 11.53], "O70": [12.17, 10.61, 9.94], "O71": [4.69, 2.02, 5.6], "O72": [7.23, 1.98, 2.11], "O73": [11.27, 11.28, 6.58], "O74": [7.13, 5.72, 10.45], "O76": [9.64, 3.86, 9.84], "O77": [5.48, 1.07, 0.36], "O81": [6.8, 3.31, 4.44], "O82": [6.22, 8.15, 0.58], "O83": [5.0, 3.36, 2.57], "O86": [2.51, 1.77, 1.98], "O87": [8.1, 0.18, 0.4], "O88": [1.72, 6.72, 5.16], "O89": [11.53, 3.81, 0.93], "O90": [6.78, 5.33, 6.78], "Si91": [6.59, 3.29, 2.85], "Si96": [0.88, 9.78, 3.33], "Si97": [11.13, 5.24, 1.64], "Si102": [7.43, 7.19, 0.07], "Si105": [3.22, 6.44, 4.6], "Cd108": [10.61, 10.62, 8.52]}}, {"charge": "−1", "unpaired_electrons": 1, "carriers": "on or beside the defect", "formation_energy_in_r2scan_ev": 9.01, "correction_included_in_hse06_ev": -0.03, "bonds_of_the_added_Cd": "O at 2.11, O at 2.14, O at 2.16 Å", "atoms_with_most_spin": [{"atom": "O48", "spin": 0.79, "from_the_added_atom_angstrom": 2.7, "bonds": "Hf at 2.07, Hf at 2.18 Å"}, {"atom": "O46", "spin": 0.14, "from_the_added_atom_angstrom": 2.1, "bonds": "Hf at 1.97, Cd at 2.14, Hf at 2.18 Å"}], "other_minima": [{"uncorrected_energy_over_this_in_hse06_ev": 0.67, "unpaired_electrons": 1}], "unpaired_electrons_tried_in_either_method": [1], "starts": {"HSE06": 3, "r²SCAN": 10}, "largest_force_ev_per_angstrom": 0.017, "relaxed_positions_of_atoms_that_moved_over_0.15_angstrom": {"Hf2": [8.71, 5.54, 5.89], "Hf3": [0.43, 6.3, 6.84], "Hf4": [2.55, 8.86, 6.35], "Hf7": [3.62, 2.42, 3.5], "Hf8": [0.42, 1.62, 1.91], "Hf9": [6.54, 3.19, 6.38], "Hf11": [0.66, 3.86, 4.84], "Hf12": [5.16, 6.78, 6.57], "Hf13": [10.82, 7.42, 10.28], "Hf14": [1.66, 0.6, 9.31], "Hf15": [11.51, 4.15, 10.17], "Hf16": [1.21, 0.67, 5.94], "Hf18": [9.56, 1.71, 6.46], "O19": [0.96, 11.52, 3.35], "O20": [2.24, 2.38, 5.09], "O21": [1.38, 9.35, 1.87], "O22": [9.0, 7.3, 6.78], "O24": [2.83, 4.53, 0.94], "O25": [3.7, 7.52, -0.47], "O26": [11.97, 2.41, 9.61], "O27": [6.61, 7.99, 6.11], "O28": [2.26, 7.11, 7.6], "O29": [1.34, 7.6, 10.32], "O30": [8.65, 8.96, 4.7], "O32": [4.69, 6.18, 8.42], "O33": [0.78, 5.64, 2.07], "O34": [3.79, 7.59, 5.2], "O35": [8.11, 6.88, 1.52], "O36": [8.87, 7.57, 10.43], "O37": [-0.03, 3.06, 3.14], "O38": [8.07, 6.11, 4.15], "O39": [10.76, 5.47, 5.96], "O41": [11.37, 2.66, 6.16], "O45": [1.49, -0.65, 7.65], "O46": [11.02, 8.14, 8.46], "O47": [7.82, 2.16, 10.7], "O48": [0.47, 8.24, 6.14], "O49": [7.29, 4.56, 2.16], "O50": [1.72, 0.18, 11.51], "O51": [9.82, 5.2, 2.59], "O55": [8.95, 0.58, 4.92], "O58": [7.43, 3.45, 8.52], "O59": [2.39, 4.55, 9.78], "O60": [8.66, 3.56, 6.19], "O61": [4.92, 3.94, 10.4], "O62": [3.25, 6.36, 2.95], "O63": [3.09, 2.07, 10.5], "O64": [1.59, 4.39, 6.77], "O65": [11.55, 5.83, 9.05], "O67": [9.33, 1.59, 8.5], "O68": [11.16, 5.78, 11.58], "O69": [10.96, 9.67, 3.86], "O70": [12.13, 10.65, 9.88], "O72": [7.23, 1.99, 2.06], "O73": [11.31, 11.34, 6.44], "O74": [7.09, 5.74, 10.47], "O75": [2.36, 4.13, 3.47], "O76": [9.62, 3.86, 9.9], "O77": [5.44, 1.05, 0.36], "O81": [6.77, 3.28, 4.41], "O83": [5.01, 3.34, 2.52], "O86": [2.52, 1.76, 1.98], "O87": [8.06, 0.16, 0.4], "O88": [1.55, 6.12, 4.97], "O89": [11.53, 3.78, 0.96], "O90": [6.73, 5.34, 6.77], "Si91": [6.59, 3.28, 2.82], "Si97": [11.13, 5.22, 1.69], "Si99": [8.14, 8.5, 6.15], "Si100": [9.43, 10.16, 3.97], "Si102": [7.37, 7.22, 0.11], "Si103": [7.0, 1.4, 0.57], "Si104": [8.59, 2.71, 9.4], "Si105": [3.12, 6.21, 4.59], "Cd108": [10.85, 10.25, 8.19]}}, {"charge": "−2", "unpaired_electrons": 0, "lowest_of_the_charges_tried_at_fermi_levels": "above 2.17 eV", "formation_energy_in_r2scan_ev": 10.39, "correction_included_in_hse06_ev": 0.23, "bonds_of_the_added_Cd": "O at 2.10, O at 2.10, O at 2.21, O at 2.40, O at 2.53 Å", "unpaired_electrons_tried_in_either_method": [0], "starts": {"HSE06": 2, "r²SCAN": 8}, "largest_force_ev_per_angstrom": 0.018, "relaxed_positions_of_atoms_that_moved_over_0.15_angstrom": {"Hf3": [0.45, 6.37, 6.86], "Hf4": [2.5, 8.84, 6.27], "Hf5": [2.72, 6.44, 9.42], "Hf7": [3.64, 2.4, 3.5], "Hf8": [0.43, 1.65, 1.88], "Hf10": [3.51, 0.67, 0.44], "Hf11": [0.68, 3.89, 4.85], "Hf12": [5.1, 6.78, 6.6], "Hf13": [10.8, 7.4, 10.39], "Hf14": [1.66, 0.58, 9.29], "Hf15": [11.59, 4.17, 10.19], "Hf16": [1.24, 0.69, 5.94], "Hf18": [9.58, 1.71, 6.51], "O19": [0.83, 11.6, 3.31], "O20": [2.25, 2.37, 5.09], "O21": [1.34, 9.41, 1.89], "O22": [8.95, 7.32, 6.75], "O24": [2.89, 4.46, 0.94], "O25": [3.63, 7.44, -0.48], "O26": [11.99, 2.4, 9.67], "O27": [6.56, 7.97, 6.08], "O28": [2.32, 7.06, 7.58], "O29": [1.32, 7.61, 10.37], "O30": [8.6, 8.96, 4.67], "O32": [4.65, 6.13, 8.45], "O33": [0.84, 5.64, 2.01], "O34": [3.75, 7.55, 5.17], "O37": [0.01, 3.16, 3.08], "O39": [10.76, 5.47, 6.01], "O41": [11.37, 2.67, 6.15], "O45": [1.51, -0.64, 7.62], "O46": [10.82, 7.96, 8.54], "O47": [7.91, 2.22, 10.74], "O48": [0.64, 8.17, 6.13], "O50": [1.72, 0.19, 11.49], "O51": [9.85, 5.26, 2.66], "O53": [1.81, 9.78, 4.57], "O55": [8.91, 0.57, 4.99], "O58": [7.45, 3.49, 8.55], "O59": [2.46, 4.43, 9.78], "O60": [8.66, 3.56, 6.23], "O61": [5.01, 3.85, 10.43], "O63": [3.16, 2.01, 10.5], "O64": [1.6, 4.36, 6.78], "O65": [11.89, 5.91, 9.19], "O66": [4.02, 9.8, 0.6], "O67": [9.36, 1.67, 8.52], "O68": [11.13, 5.73, 11.63], "O69": [10.95, 9.69, 3.91], "O70": [12.16, 10.59, 9.84], "O71": [4.71, 2.05, 5.6], "O72": [7.22, 1.94, 2.07], "O73": [11.33, 11.35, 6.45], "O74": [7.08, 5.73, 10.51], "O75": [2.4, 4.09, 3.45], "O77": [5.46, 1.06, 0.32], "O78": [3.31, -0.22, 5.94], "O81": [6.81, 3.23, 4.44], "O83": [5.04, 3.34, 2.56], "O86": [2.55, 1.72, 1.99], "O87": [8.04, 0.15, 0.39], "O88": [1.55, 5.99, 4.92], "O89": [11.52, 3.76, 0.96], "O90": [6.71, 5.34, 6.81], "Si91": [6.62, 3.23, 2.85], "Si93": [3.48, 3.56, 10.72], "Si96": [0.84, 9.95, 3.3], "Si97": [11.15, 5.17, 1.75], "Si99": [8.08, 8.49, 6.11], "Si100": [9.41, 10.18, 3.99], "Si103": [7.01, 1.41, 0.54], "Si104": [8.64, 2.79, 9.42], "Si105": [3.12, 6.15, 4.57], "Cd108": [11.05, 9.98, 8.01]}}]}